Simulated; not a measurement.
{"formula": "MnTeO3", "space_group": "Pnma", "property": "Bader charges", "method": {"name": "r²SCAN+U (U = 1.7 eV on Mn), with Bader's analysis of the density", "program": "our DFT code", "known_error": "In our tests on over 100 crystals, our DFT code's and VASP's mean charges of an element differed by 0.01 e in the median, and by about 0.3 e at most, in perchlorates, where our DFT code's match a calculation with all the electrons."}, "notes": ["A Bader charge is not an oxidation state: in a salt it's usually smaller, and in an alloy it also counts how the atoms share the space.", "Our own script averages the atoms' charges, and gives any maximum of the density on a bond between two like atoms of a non-metal or metalloid to those atoms.", "The values leave out spin–orbit coupling.", "The remaining notes are on the crystal's structure and ground state.", "In our tests on oxides of divalent Mn or Ni, the gap in r²SCAN with a U was mostly too narrow, by up to 1.8 eV.", "r²SCAN+U can choose the wrong magnetic order, or give one to a crystal that really has none."], "caution": "The crystal's structure or ground state is in some doubt; see the notes after the results.", "structure": {"cell": {"a": 6.166, "b": 7.805, "c": 5.461}, "sites": [["Mn", "4a", 0, 0, 0], ["Te", "4c", 0.0051, 0.25, 0.4862], ["O", "4c", 0.4387, 0.25, 0.6748], ["O", "8d", 0.1793, 0.5711, 0.634]], "relaxed_in": "r²SCAN+U (U = 1.7 eV on Mn)", "starting_structure": "a calculated one from the Materials Cloud three-dimensional crystals database, as copied in the data set Massive Atomic Diversity"}, "values": {"mean_charges_e": {"Mn": 1.56, "Te": 2.33, "O": -1.3}, "mean_basin_volumes_Å3": {"Mn": 10.3, "Te": 15.5, "O": 13.3}}, "ground_state": {"method": "r²SCAN+U", "program": "our DFT code", "energy_above_hull_meV_per_atom": 38, "magnetic_order": "antiferromagnetic"}, "notes_on_the_results": {"notes": ["The remaining notes are on the crystal's structure and ground state.", "Learned potentials relaxed some other structures of this formula and put them higher, and DFT didn't calculate them, so one may still be lower."]}, "run_times": {"this_property": ["Our DFT code, r²SCAN+U single point with Bader charges (20 atoms, 144 k-points, spin-polarised): 36 s on 16 vCPUs (AMD EPYC)."]}}